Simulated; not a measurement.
{"formula": "PdIn2", "space_group": "Fddd", "property": "relaxed structure and formation energy", "method": {"name": "r²SCAN", "program": "dft", "known_error": "On alloys and other crystals with few anions or none in our tests, it missed measured formation enthalpies by 0.05 eV per atom and volumes by 1.5% on average. Its competing phases and elements may have used any of our builds. Put on one zero, their energies agreed within 0.13 meV per atom in nine of ten, but about one magnetic run in fifty ended in another state."}, "notes": ["A learned potential took the relaxation's first steps, and DFT finished it. No distortion of lower symmetry was looked for, except any that an order of spins or orbitals brings, so the crystal may be unstable against one.", "The hull is built from a list of measured and predicted phases of these elements, in the same method. Most of those were relaxed by a learned potential and then loosely by DFT, which in a few left the potential's cell as it was.", "In our tests the cohesive energies of 22 transition metals missed by 0.4 eV per atom on average, and a compound carries its elements' errors in proportion.", "The states at the Fermi level are averaged over about 0.1 eV.", "A label such as In1 counts that element's sites, in the structure's order.", "The crystal's relaxation began in space group C2/c with 12 atoms in the primitive cell, and ended within 0.03 Å of the higher symmetry of space group Fddd.", "The formation energy is relative to fcc Pd (ferromagnetic in r²SCAN, unlike the real metal; the moments lower that metal by about 10 meV per Pd atom) and tetragonal In."], "structure": {"origin_choice": 2, "cell": {"a": 5.436, "b": 10.016, "c": 18.063}, "sites": [["Pd", "16g", 0.125, 0.125, 0.2533], ["In", "16f", 0.125, 0.284, 0.125], ["In", "16g", 0.125, 0.125, 0.5416]], "relaxed_in": "r²SCAN", "before_relaxation": {"source": "a calculated one from the Alexandria database", "space_group": "C2/c", "cell": {"a": 5.514, "b": 18.283, "c": 5.684, "beta": 118.05}, "sites": [["Pd", "4e", 0, 0.0026, 0.25], ["Pd", "4e", 0, 0.747, 0.25], ["In", "4e", 0, 0.292, 0.25], ["In", "4e", 0, 0.4582, 0.25], ["In", "8f", 0.1628, 0.1248, 0.072]]}}, "values": {"formation_energy_eV_per_atom": -0.448, "energy_above_hull_meV_per_atom": 42, "cohesive_energy_eV_per_atom": 3.41, "band_gap_eV": 0.0, "states_at_fermi_level_per_eV_per_atom": 0.31, "unenhanced_sommerfeld_coefficient_mJ_per_K2_per_mol_of_atoms": 0.73, "density_g_per_cm3": 9.08, "volume_Å3_per_atom": 20.49, "magnetic_order": "none", "dimensions_of_bonding": 3, "is_polar": false, "nearest_neighbours_Å": {"Pd–In": 2.74}, "neighbours": {"Pd": "8 In at 2.74 to 2.93 Å and 2 Pd at 2.85 Å", "In1": "4 Pd (2 at 2.74 and 2 at 2.81 Å) and 9 In at 3.19 to 3.49 Å", "In2": "4 Pd (2 at 2.84 and 2 at 2.93 Å) and 9 In at 3.01 to 3.49 Å"}, "lowest_mixture_of_other_formulas": [{"formula": "Pd3In7", "space_group": "Im-3m", "share_of_atoms": 0.667, "formation_energy_eV_per_atom": -0.458, "structure_is_from": "the Materials Project"}, {"formula": "Pd2In3", "space_group": "P-3m1", "share_of_atoms": 0.333, "formation_energy_eV_per_atom": -0.556, "structure_is_from": "the Materials Project"}], "energy_above_that_mixture_meV_per_atom": 42}, "notes_on_the_results": {"notes": ["Another structure of this formula, one built by analogy with a form of PtIn₂, in space group Fm-3m, lies 33 meV per atom below the crystal. That structure has a formation energy of −0.481 eV per atom and 21.9 Å³ per atom, and is listed with 3 atoms in its primitive cell. On its own mesh of k-points, that structure's gap is zero in r²SCAN.", "No lower state came from starting with parallel spins."]}, "run_times": {"relaxation_and_ground_state": ["The learned potential PET-MAD, first guess at the structure, which DFT may not use (12 atoms): 10 s on 4 vCPUs (AMD EPYC).", "r²SCAN single point, 2 runs (12 atoms): 25 s (162 k-points, light settings) and 27 s (48 k-points, spin-polarised) on 4 vCPUs (Intel Xeon).", "r²SCAN single point, 2 runs (12 atoms, 162 k-points, spin-polarised, light settings): 11 to 19 s each on 16 vCPUs.", "r²SCAN relaxation, 2 runs (12 atoms): 14 s (189 k-points, 7 steps) and 35 s (432 k-points, 5 steps) on 16 vCPUs.", "r²SCAN single point with band energies (12 atoms, 192 k-points, bands at 332 k-points): 15 s on 16 vCPUs (AMD EPYC).", "Together these used 29 vCPU-minutes."]}}